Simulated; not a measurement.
{"formula": "KAlSi3O8", "space_group": "P-1", "property": "effective masses", "method": {"name": "r²SCAN without spin–orbit coupling or phonons, as the bare bands' conductivity masses, averaged over each edge's carriers at 300 K", "program": "The DFT code and BoltzTraP2 26.3.1", "known_error": "We have no test on bands as narrow as its holes', whose masses depend strongly on the functional, and whose real carriers often hop as small polarons, while in our tests the electrons' masses of 12 semiconductors were 8% off HSE06's."}, "notes": ["A carrier's mass is the harmonic mean over directions.", "The distance to the next band is the least at one k-point, among the states within 0.1 eV of the edge.", "Values are capped at 50 mₑ. A heavier mass is only rough, and the interpolation's noise can make it far too light.", "Coordinates of k are in the reciprocal axes of the conventional cell.", "The remaining notes are on the crystal's structure and ground state.", "A crystal with this formula and space group has been made, but this one began from another, predicted structure, and needn't have the same arrangement of atoms.", "The gap in r²SCAN is typically 20 to 30% too narrow, by our tests."], "structure": {"cell": {"a": 7.15, "b": 7.839, "c": 7.89, "alpha": 113.66, "beta": 103.85, "gamma": 103.84}, "sites": [["K", "2i", 0.1331, 0.2834, 0.2888], ["Al", "2i", 0.3446, 0.8277, 0.5911], ["Si", "2i", 0.221, 0.819, 0.1932], ["Si", "2i", 0.2251, 0.1998, 0.8331], ["Si", "2i", 0.3422, 0.59, 0.8271], ["O", "2i", 0.0098, 0.1696, 0.8729], ["O", "2i", 0.2202, 0.9846, 0.694], ["O", "2i", 0.2317, 0.6825, 0.9787], ["O", "2i", 0.2448, 0.7152, 0.3311], ["O", "2i", 0.2591, 0.3469, 0.736], ["O", "2i", 0.282, 0.6276, 0.6406], ["O", "2i", 0.3865, 0.0456, 0.3013], ["O", "2i", 0.4063, 0.3132, 0.0561]], "relaxed_in": "r²SCAN", "starting_structure": "a calculated one from the Alexandria database"}, "values": {"electron_mass_mₑ": 0.51, "electron_masses_by_direction_mₑ": {"at 7° from the normal to the ac plane": 0.52, "across that direction": 0.51}, "electron_density_of_states_mass_mₑ": 0.51, "effective_density_of_conduction_states_at_300_K_per_cm3": 9e+18, "conduction_bottom_at": "Γ", "distance_to_the_next_conduction_band_eV": 2.49, "hole_mass_mₑ": 8.5, "hole_masses_by_direction_mₑ": {"along [111]": 3.1, "at 2° from [10−1]": 41, "at 16° from [1−11]": "over 50"}, "hole_density_of_states_mass_mₑ": 12, "effective_density_of_valence_states_at_300_K_per_cm3": 9.8e+20, "valence_top_at": "zone-boundary point k = (0.5, 0, −0.5)", "distance_to_the_next_valence_band_eV": 0.08}, "ground_state": {"method": "r²SCAN", "program": "dft", "energy_above_hull_meV_per_atom": 0, "magnetic_order": "none"}, "notes_on_the_results": {"notes": ["Holes, whose edge lies at the zone-boundary point k = (0.5, 0, −0.5): 3.13 mₑ along [111], 40.8 at 2° from [10−1] and 94 at 16° from [1−11], with a harmonic mean of 8.45. Their density-of-states mass, with all bands and valleys, is 11.5 mₑ. At the edge's own wavevector, the next band lies 0.16 eV lower. Among the states within 0.1 eV of the edge, that vertical distance falls to about 0.08 eV."]}, "run_times": {"this_property": ["r²SCAN single point with band energies, 5 runs (26 atoms, 36 k-points): from 14 s (bands at 92 k-points) to 35 s (bands at 299 k-points) on 16 vCPUs (Intel Xeon), summing to 1.9 min.", "BoltzTraP2, band interpolation and Boltzmann transport (26 atoms, 6 bands, 562 irreducible k-points): 8 s on 4 vCPUs (Intel Xeon).", "Together these used 30 vCPU-minutes."]}}